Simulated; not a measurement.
{"formula": "NaCaBi", "space_group": "P-62m", "property": "refractive index and optical absorption", "method": {"name": "r²SCAN+rVV10 by independent particles, moved to HSE06's gap, without excitons, local fields, phonons or spin–orbit coupling", "program": "dft", "known_error": "In our test on PbTe, whose gap spin–orbit coupling nearly closes, this method falsely made it a solar cell of 28% efficiency."}, "notes": ["If p, d or f levels of Bi form a band edge, spin–orbit coupling mixes them, which can shrink the spread between polarisations.", "The onsets share the error of HSE06's gap. In our tests on 56 compounds of Tl, Pb or Bi, HSE06 without spin–orbit coupling missed the measured gap by 0.5 eV on average, and was usually too wide.", "The remaining notes are on the crystal's structure and ground state.", "The ground state's two gaps alone don't show whether spin–orbit coupling has inverted the bands.", "Without spin–orbit coupling, the gap in r²SCAN+rVV10 of a compound of Pb, Bi or Po can be far wider than the real one, as it is in PbTe and Bi₂Te₃.", "With spin–orbit coupling a gap in r²SCAN+rVV10 is usually too narrow, unless the bands are inverted, so it needn't be nearer the real one than the gap without."], "caution": "Some of these results are doubtful; see the notes after them.", "values": {"refractive_index_at_long_wavelengths": 3.26, "electronic_permittivity": 10.6, "refractive_index_at_589_nm": 4.58, "refractive_index_at_589_nm_by_polarisation": {"across c": 4.91, "along c": 3.9}, "birefringence_at_long_wavelengths": 0.012, "birefringence_at_589_nm": 1.008, "abbe_number": null, "onset_of_direct_absorption_at_1_per_μm_eV": 1.03, "onset_above_band_gap_eV": 0.29, "onset_of_direct_absorption_at_10_per_μm_eV": 1.94, "direct_absorption_at_589_nm_per_μm": 13, "efficiency_of_an_ideal_solar_cell_0.5_μm_thick_by_direct_absorption_percent": 19.8}, "structure": {"cell": {"a": 8.096, "c": 4.753}, "sites": [["Na", "3f", 0.2434, 0, 0], ["Ca", "3g", 0.5846, 0, 0.5], ["Bi", "1b", 0, 0, 0.5], ["Bi", "2c", "1/3", "2/3", 0]], "relaxed_in": "r²SCAN+rVV10", "starting_structure": "a calculated one, made by putting other elements into a structure from the Materials Project or the Crystallography Open Database and relaxing it with the learned potential PET-OMat"}, "ground_state": {"method": "r²SCAN+rVV10", "program": "dft", "energy_above_hull_meV_per_atom": 0, "magnetic_order": "none"}, "notes_on_the_results": {"notes": ["Spin–orbit coupling takes much of HSE06's gap, so this spectrum, which lacks it, may be far from the real one.", "Every transition is moved down by 0.05 eV, which makes the least direct gap 0.74 eV, as in HSE06. That is also its band gap.", "The transition across r²SCAN+rVV10's least direct gap, at Γ, is allowed: its Kane energy 2|p|²/m is 2.27 eV, as a mean over polarisations (0.00 across c and 6.8 along c).", "Some polarisation reaches 1 per μm at 0.83 eV, and at 1.08 eV all of them do, a spread of 0.25 eV. By axis, it is first reached at 1.08 eV across c and 0.83 eV along c.", "Up to 8 eV, the mean ε₂, smoothed by 0.1 eV, has a peak of 22 at 2.9 eV.", "Light of 589 nm lies above the direct gap, so the index there is the real part of a complex one, which we haven't tested and which can change fast with the wavelength. The mean index doesn't rise from 656 nm to 486, where it is 4.17 and 4.08, so it has no Abbe number.", "Sunlight (AM1.5G) offers 58.4 mA/cm² above the band gap of 0.74 eV, of which a film 500 nm thick on a mirror, with no reflection at its front, absorbs 47.3. With only the radiative loss of a perfect absorber with that gap, a film's efficiency would be 19.8%.", "Spin–orbit coupling, which is left out, narrows the least direct gap by 0.47 eV, and may move the onsets by as much. A solar cell's efficiency could be far from this one.", "Spin–orbit coupling may invert these bands, which would make this spectrum's edge false."]}, "run_times": {"this_property": ["HSE06 single point with band energies (9 atoms, 96 k-points, bands at 2 k-points): 48 s on 16 vCPUs (Intel Xeon).", "r²SCAN+rVV10 single point with independent-particle optics (9 atoms, 200 k-points, 114 bands, k·p interpolation between the k-points): 58 s on 4 vCPUs (AMD EPYC).", "r²SCAN+rVV10 single point with independent-particle optics (9 atoms, 200 k-points, 1 k-point for the optics, 30 empty bands): 27 s on 4 vCPUs (AMD EPYC).", "Together these used 18 vCPU-minutes."]}}